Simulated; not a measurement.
{"formula": "Rb2KYF6", "space_group": "Fm-3m", "property": "large polarons", "method": {"name": "r²SCAN, by Fröhlich's model and Feynman's solution of it, from the band masses, the Born charges and the vibrations at Γ", "program": "dft", "known_error": "In our tests on six simple semiconductors and halides, the electrons' coupling lay within 20% of the value that follows from measurements in five (listed by Devreese, arXiv:cond-mat/0004497) and was half of it in CuCl (whose measured phonon we took from memory), and holes, edges of d or f bands and compounds of Pb, Bi or Po weren't tested."}, "notes": ["Masses are in electron masses, at the polar phonons' energy from each band edge, and α is the Fröhlich coupling. The model leaves out short-range forces, which can trap a carrier whatever its α.", "The remaining notes are on the crystal's structure and ground state.", "The gap of a halide in r²SCAN is typically 25 to 35% too narrow, by our tests."], "caution": "Some of these results are doubtful; see the notes after them.", "values": {"electron_frohlich_coupling": null, "electron_polaron_binding_meV": null, "electron_polaron_mass_m_e": null, "hole_frohlich_coupling": null, "hole_polaron_binding_meV": null, "hole_polaron_mass_m_e": null, "mean_longitudinal_polar_phonon_meV": null}, "structure": {"cell": {"a": 9.317}, "sites": [["Rb", "8c", 0.25, 0.25, 0.25], ["K", "4a", 0, 0, 0], ["Y", "4b", 0.5, 0.5, 0.5], ["F", "24e", 0.2685, 0, 0]], "relaxed_in": "r²SCAN", "starting_structure": "a calculated one from the Materials Cloud three-dimensional crystals database, as copied in the data set Massive Atomic Diversity"}, "ground_state": {"method": "r²SCAN", "program": "dft", "energy_above_hull_meV_per_atom": 37, "magnetic_order": "none"}, "notes_on_the_results": {"notes": ["A vibration at Γ is imaginary, at 92i cm⁻¹, so the crystal would distort. That vibration's kinetic energy is 100% F.", "ε∞ is 1.98. What follows is for the undistorted crystal, and leaves out any vibration that stays imaginary with the long wave's own field. By the others, 1/ε∞ − 1/ε₀, as a mean over directions, is 0.539, which is over 1/ε∞, as it can be only in an unstable crystal. The longitudinal polar modes that screen most lie between 10 and 61 meV. One mean stands for them only roughly. Of all this, only ε∞ counts as a value.", "Electrons, at Γ: the conductivity mass is 0.54, and α uses ⟨√m⟩² = 0.54. Summed over the polar modes, α is 10.58, and with a mean phonon of 21 meV the length √(ħ/2mω) is 18.2 Å. The polaron is bound by 316 meV, and its mass is 80. The polaron's binding and mass are unsure, since so strongly coupled a carrier may well trap itself and hop, which a large polaron's model doesn't describe. None of these numbers for the electrons counts as a value, since the crystal would distort.", "Holes, at Γ: the conductivity mass is 6.5, and α uses ⟨√m⟩² = 7.5, over 3 bands. Summed over the polar modes, α is 39.61, and with a mean phonon of 21 meV the length √(ħ/2mω) is 4.9 Å. The polaron is bound by 3630 meV, and its mass is 490000. With the band's anisotropy, the coupling is taken to add to the polaron's mass as α = 44.38 would in a round band. The bands' mixing, which is left out, would make the polaron heavier. By direction and band, the masses run from about 4.1 to 70 or more, so one mass stands for them only roughly. The polaron's binding and mass are unsure, since so strongly coupled a carrier may well trap itself and hop, which a large polaron's model doesn't describe. None of these numbers for the holes counts as a value, since the crystal would distort.", "The remaining notes are on the crystal's structure and ground state.", "Another structure of this formula, one from the Materials Project in space group P2_1/c, lies 31 meV per atom below the crystal."]}, "run_times": {"this_property": ["r²SCAN DFPT Γ-point phonons, permittivity and Born charges with their ground state (10 atoms, 4×4×4 k-mesh, further k-points of its own for the field's response): 25 s on 16 vCPUs (Intel Xeon).", "r²SCAN single point with band energies (10 atoms, 4×4×4 k-mesh, bands at 49 k-points): 9 s on 4 vCPUs (AMD EPYC).", "Together these used 7.3 vCPU-minutes."]}}